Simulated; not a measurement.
{"formula": "Ti5Nb2", "space_group": "C2/c", "property": "electric field gradients and quadrupole couplings", "method": {"name": "r²SCAN", "program": "dft", "known_error": "In our tests on 74 crystals, 83 quadrupole couplings of various elements lay typically 10% from the measured ones, and within 25% four times in five, though small ones can be far off."}, "notes": ["The gradients are for atoms at rest. Vzz is the tensor's principal value of largest size. A coupling is the size of eQVzz/h, for the isotope's tabulated quadrupole moment Q (Stone, IAEA, INDC(NDS)-0833, 2021). A site's number counts its element's sites in the structure's order."], "caution": "Some of these results are doubtful; see the notes after them.", "structure": {"cell": {"a": 17.006, "b": 5.309, "c": 5.451, "beta": 93.65}, "sites": [["Ti", "4e", 0, 0.1137, 0.25], ["Ti", "8f", 0.1439, 0.1077, 0.5196], ["Ti", "8f", 0.2143, 0.4027, 0.1655], ["Nb", "8f", 0.0722, 0.3723, 0.8809]], "relaxed_in": "r²SCAN", "starting_structure": "a calculated one from the Alexandria database"}, "values": {"sites": {"Ti1": {"Vzz_1e21_V_per_m2": 1.81, "asymmetry": 0.41, "isotope": "49Ti", "quadrupole_coupling_size_MHz": 10.8, "highest_NQR_line_MHz": 2.28}, "Ti2": {"Vzz_1e21_V_per_m2": -1.9, "asymmetry": 0.42, "isotope": "49Ti", "quadrupole_coupling_size_MHz": 11.4, "highest_NQR_line_MHz": 2.39}, "Ti3": {"Vzz_1e21_V_per_m2": 2.47, "asymmetry": 0.31, "isotope": "49Ti", "quadrupole_coupling_size_MHz": 14.7, "highest_NQR_line_MHz": 3.13}, "Nb": {"Vzz_1e21_V_per_m2": -3.44, "asymmetry": 0.37, "Vzz_axis": "at 51° to its shortest bond (to Ti)", "isotope": "93Nb", "quadrupole_coupling_size_MHz": 26.6, "highest_NQR_line_MHz": 4.38}}}, "ground_state": {"method": "r²SCAN", "program": "dft", "energy_above_hull_meV_per_atom": 77, "magnetic_order": "none"}, "notes_on_the_results": {"notes": ["By Löwdin's projections, Nb's d orbitals hold 4.54 electrons, and dxy + dx²−y² − (dxz + dyz)/2 − dz² is +0.01, with z along the axis of Vzz. These counts move charge from anions to cations, so they compare only between sites with like neighbours, and to about 0.03 electron. A positive imbalance makes Vzz more positive, but uneven p orbitals, which aren't counted, often outweigh it.", "At Ti1, Ti2 and Ti3, a coarser mesh of k-points may change the gradient by up to a quarter, or by 0.04 × 10²¹ V/m² where it is small."]}, "run_times": {"this_property": ["r²SCAN single point with electric field gradients, 2 runs (14 atoms): 28 s (405 k-points) and 55 s (720 k-points) on 16 vCPUs (Intel Xeon).", "r²SCAN single point (14 atoms, 405 k-points): 30 s on 16 vCPUs (Intel Xeon).", "Together these used 30 vCPU-minutes."]}}